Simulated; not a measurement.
{"formula": "Li7Nb8O24", "space_group": "P1", "property": "magnetic ground state among collinear orders", "method": {"name": "r²SCAN", "program": "dft", "known_error": "On insulators without a U in our tests, it told rightly whether a magnet has a net moment or is an antiferromagnet in 124 of 135, missed measured ordered moments by 0.4 μB on average, and gave an order to 9 of 22 that really have none. Its competing phases and elements may have used any of our builds. Put on one zero, their energies agreed within 0.13 meV per atom in nine of ten, but about one magnetic run in fifty ended in another state."}, "notes": ["The moments are spins alone, and a site's is that within a sphere whose radius is about 0.4 of its atom's shortest bond.", "A label such as O6 counts that element's sites, in the structure's order.", "Where the moments lie on non-metals, the gap in r²SCAN can be far narrower than a hybrid functional's."], "caution": "Some of these results are doubtful; see the notes after them.", "values": {"magnetic_order": "ferromagnetic", "kind_of_order_is_decided_in_this_method": false, "net_moment_μB_per_formula_unit": 1.0, "magnetisation_T": 0.027, "site_moments_μB": {"O6": 0.04, "O30": 0.09, "O33": 0.72, "O34": 0.03, "O39": 0.07, "O46": 0.72}, "list_of_orders": [{"order": "spins opposed in all of the O33–O46 pairs at 6.88 Å, all at 7.91 Å and none at 9.11 Å", "energy_meV_per_magnetic_atom": -0.1}, {"order": "spins opposed in all of the O33–O46 pairs at 6.88 Å, none at 7.91 Å and none at 9.11 Å", "energy_meV_per_magnetic_atom": -0.1}, {"order": "spins opposed in all of the O33–O46 pairs at 6.88 Å, none at 7.91 Å and all at 9.11 Å", "energy_meV_per_magnetic_atom": -0.1}, {"order": "spins opposed in all of the O33–O46 pairs at 6.88 Å, all at 7.91 Å and all at 9.11 Å", "energy_meV_per_magnetic_atom": 0.0}, {"order": "parallel spins", "energy_meV_per_magnetic_atom": 0}]}, "structure": {"cell": {"a": 7.524, "b": 9.14, "c": 13.611, "alpha": 90.1, "beta": 75.2, "gamma": 70.89}, "sites": [["Li", "1a", 0, 0, 0], ["Li", "1a", -0.0001, 0.5015, 0.4993], ["Li", "1a", 0.1276, 0.1263, 0.6286], ["Li", "1a", 0.1251, 0.6292, 0.1229], ["Li", "1a", 0.2466, 0.2593, 0.2531], ["Li", "1a", 0.2623, 0.7518, 0.7479], ["Li", "1a", 0.3673, 0.8811, 0.377], ["Li", "1a", 0.3796, 0.3793, 0.8738], ["Li", "1a", 0.4938, 0.0098, -0.0038], ["Li", "1a", 0.4925, 0.5184, 0.502], ["Li", "1a", 0.6269, 0.6227, 0.124], ["Li", "1a", 0.6116, 0.1341, 0.6318], ["Li", "1a", 0.8818, 0.3743, 0.876], ["Li", "1a", 0.8867, 0.878, 0.3785], ["Nb", "1a", 0.0046, 0.8464, 0.5741], ["Nb", "1a", 0.0076, 0.3505, 0.0737], ["Nb", "1a", 0.1353, 0.9804, 0.1966], ["Nb", "1a", 0.1344, 0.4837, 0.6989], ["Nb", "1a", 0.259, 0.1044, 0.821], ["Nb", "1a", 0.2602, 0.6051, 0.3203], ["Nb", "1a", 0.3752, 0.7324, 0.9485], ["Nb", "1a", 0.3729, 0.2353, 0.4558], ["Nb", "1a", 0.5065, 0.3577, 0.0699], ["Nb", "1a", 0.5077, 0.8552, 0.5717], ["Nb", "1a", 0.6429, 0.483, 0.696], ["Nb", "1a", 0.6274, 1.0112, 0.2071], ["Nb", "1a", 0.7582, 0.11, 0.8199], ["Nb", "1a", 0.7558, 0.6201, 0.3174], ["Nb", "1a", 0.8678, 0.2491, 0.4304], ["Nb", "1a", 0.8848, 0.7272, 0.9382], ["O", "1a", 0.0105, 0.6486, 0.6039], ["O", "1a", 0.0363, 0.6748, 0.803], ["O", "1a", 0.0537, 0.205, 0.964], ["O", "1a", 0.0765, 0.2206, 0.1721], ["O", "1a", 0.0816, 0.7471, 0.9988], ["O", "1a", 0.1122, 0.2757, 0.4042], ["O", "1a", 0.1294, 0.7828, 0.2337], ["O", "1a", 0.1414, 0.8034, 0.4328], ["O", "1a", 0.1777, 0.3294, 0.5881], ["O", "1a", 0.1963, 0.3448, 0.7964], ["O", "1a", 0.21, 0.8648, 0.6231], ["O", "1a", 0.2409, 0.3986, 0.0294], ["O", "1a", 0.2554, 0.908, 0.8588], ["O", "1a", 0.2667, 0.9303, 0.0576], ["O", "1a", 0.3027, 0.4547, 0.2145], ["O", "1a", 0.3154, 0.4721, 0.4226], ["O", "1a", 0.341, 0.9889, 0.2471], ["O", "1a", 0.3703, 0.5186, 0.6524], ["O", "1a", 0.3719, 0.0359, 0.4841], ["O", "1a", 0.3926, 0.0515, 0.6811], ["O", "1a", 0.4313, 0.5867, 0.839], ["O", "1a", 0.4313, 0.5964, 0.0491], ["O", "1a", 0.4641, 0.1166, 0.8719], ["O", "1a", 0.4914, 0.6517, 0.278], ["O", "1a", 0.5069, 0.1804, 0.3102], ["O", "1a", 0.5089, 0.1541, 0.1071], ["O", "1a", 0.5478, 0.7137, 0.4604], ["O", "1a", 0.5578, 0.7164, 0.6678], ["O", "1a", 0.5904, 0.2369, 0.4998], ["O", "1a", 0.6092, 0.7824, 0.9245], ["O", "1a", 0.622, 0.29, 0.7359], ["O", "1a", 0.6432, 0.3025, 0.931], ["O", "1a", 0.6873, 0.8239, 0.0937], ["O", "1a", 0.694, 0.8507, 0.2954], ["O", "1a", 0.7117, 0.3768, 0.1145], ["O", "1a", 0.7428, 0.8983, 0.5288], ["O", "1a", 0.7448, 0.4207, 0.3631], ["O", "1a", 0.7743, 0.4232, 0.5575], ["O", "1a", 0.8056, 0.9805, 0.7012], ["O", "1a", 0.8178, 0.9716, 0.9174], ["O", "1a", 0.8447, 0.4831, 0.7504], ["O", "1a", 0.8727, 0.0206, 0.1511], ["O", "1a", 0.8875, 0.5331, 0.9783], ["O", "1a", 0.8936, 0.5542, 0.1806], ["O", "1a", 0.9303, 0.0772, 0.3394], ["O", "1a", 0.9586, 0.098, 0.5412], ["O", "1a", 0.961, 0.6185, 0.3721], ["O", "1a", 0.9943, 0.1523, 0.7807]], "relaxed_in": "r²SCAN", "starting_structure": "a calculated one from the Materials Project"}, "ground_state": {"method": "r²SCAN", "program": "dft", "energy_above_hull_meV_per_atom": 41}, "notes_on_the_results": {"notes": ["By their coarse meshes of k-points, the list's energies can be several meV off.", "The lowest orders that were compared lie within 1 meV per magnetic atom of each other, so in this method the crystal would order only below about 10 K, if at all, unless other pairs of spins couple more strongly.", "The magnetic order is undecided, since the lowest states are too close to rank with confidence. One of them has opposed spins and no net moment, and the values are for another.", "No state is clearly lower than this one, of those found from 17 collinear starts. The list's distances and energies, per magnetic atom, are from rougher runs with fewer k-points, on the structure relaxed from parallel spins. With the full k-points, and relaxed only where that promised a gain, the best other state lies 0.1 meV per magnetic atom lower. That is so slight that parallel spins are shown by convention. The list leaves out further states, from 0.0 up. The atoms that count as magnetic here are 4% of the O."]}}